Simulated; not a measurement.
{"material": "amorphous Si₇₅Ti₂₅ oxide", "family": "silicate glasses and oxynitrides", "design": {"base": "Si", "second": "Ti", "second_percent": 25, "third": null, "third_percent": 0, "fourth": null, "fourth_percent": 0, "nitrogen": 0}, "nominal_atomic_percent": {"O": 66.67, "Si": 25.0, "Ti": 8.33}, "method": "One cell of this glass, which learned potentials quenched from the melt and DFT then relaxed. One cell's values scatter about the glass's. Springs kept the hot anions from pairing. So fast a quench leaves more disorder than a real glass has, and the composition may really crystallise or unmix. VASP then calculated the cells in r²SCAN+rVV10 at one k-point, without spin. A cell counts as relaxed if no force is over 0.15 eV/Å. A learned potential proposes how the ions follow a strain or a field, and directions in which it slides are pinned. That can leave one cell's modulus a fifth too high. The moduli are Voigt's averages, an upper bound. Neighbours are counted within 1.32 times the cation's usual distance to its three nearest anions, and their means are over the cations. The mean bond length averages each kind of bond's median. The formation energy is from the elements' crystals and molecules, whose runs had their own cutoff and k-meshes, with no correction. The electrons' responses are plain r²SCAN's. The spectrum is of independent electrons on a finer mesh, with the empty bands raised by HSE06's shift. Tauc's line is fitted where α is 30,000 to 200,000 per cm, and no gap is given where it ends well below the cells' lowest transitions. The index is at 633 nm, from ε∞ in a finite field, with that spectrum's dispersion.", "check_against_measurements": {"summary": "Against measurements on dense films and bulk glasses of oxides and oxynitrides, this method's mean error, and its root-mean-square error in a change, were: density 1% low and 5% (45 cases); Young's modulus 18% low and 21% (29 cases); index 1% high and 3% (34 cases); dielectric constant κ 3% low and 37% (76 cases); Tauc gap 13% low and 23% (31 cases, and 1 with no value). Over amorphous materials of all sorts, they were 1% high and 2% for 50 bond lengths, and 1% high and 13% for 53 coordination numbers. No formation energy or thermal conductivity was compared.", "properties": {"density": {"bar": "met", "least_change_taken_as_resolved": "12%"}, "Young's modulus": {"bar": "missed, with an error in a change of 21% (23% among films), against a bar of 11% and 64% for predicting no change", "least_change_taken_as_resolved": "26%"}, "refractive index": {"bar": "missed, with an error in a change of 4.1% among films, against a bar of 3.5% and 19% for predicting no change", "least_change_taken_as_resolved": "7%"}, "dielectric constant κ": {"bar": "missed, with an error in a change of 37% (45% among films), against a bar of 15% and 90% for predicting no change", "least_change_taken_as_resolved": "45%"}, "Tauc gap": {"bar": "missed, with an error in a change of 23%, against a bar of 9% and 39% for predicting no change", "least_change_taken_as_resolved": "26%"}, "mean bond length": {"bar": "missed, with an error in a change of 2.7% among films, against a bar of 2% and 22% for predicting no change", "least_change_taken_as_resolved": "4%"}, "mean coordination number": {"bar": "missed, with an error in a change of 13% (15% among films), against a bar of 10% and 69% for predicting no change", "least_change_taken_as_resolved": "17%"}}}, "atoms_in_the_cell": {"O": 68, "Si": 25, "Ti": 9}, "density_g_per_cm3": 2.253, "youngs_modulus_gpa": 54.752, "mean_coordination": 4.059, "mean_bond_length_angstrom": 1.672, "formation_energy_ev_per_atom": -3.032, "bulk_modulus_gpa": 30.886, "shear_modulus_gpa": 22.727, "failures": [], "structure_from_the_learned_potential": {"cubic_cell_side_angstrom": 11.738, "positions_angstrom": {"O": [[0.336, 2.128, 11.209], [4.296, 7.143, 9.846], [9.365, 5.211, 10.018], [8.994, 6.128, 1.202], [4.463, 10.937, 7.133], [6.316, 6.375, 2.795], [1.545, 4.563, 9.702], [4.968, 3.964, 10.195], [2.191, 6.851, 8.286], [7.177, 6.692, 6.64], [6.508, 4.222, 6.138], [3.866, 10.397, 2.916], [9.661, 7.981, 5.917], [1.238, 4.496, 7.365], [7.763, 1.831, 6.588], [3.397, 11.568, 9.494], [3.814, 7.877, 2.903], [11.035, 0.243, 9.785], [0.439, 8.808, 6.444], [5.846, 3.856, 3.331], [8.287, 8.369, 0.83], [6.767, 11.407, 0.953], [10.375, 10.098, 0.23], [10.132, 2.718, 9.519], [3.239, 2.823, 8.457], [11.704, 7.473, 4.291], [9.035, 7.521, 8.724], [1.766, 10.88, 7.515], [10.753, 9.935, 4.569], [4.633, 7.428, 7.19], [3.182, 7.017, 0.486], [5.053, 9.14, 4.922], [10.854, 5.429, 2.883], [10.163, 3.814, 0.918], [5.871, 2.65, 8.147], [0.076, 0.612, 4.652], [5.784, 7.53, 0.219], [8.46, 4.166, 2.902], [0.782, 2.117, 8.61], [6.219, 9.231, 2.645], [7.573, 1.923, 3.997], [3.865, 5.348, 2.431], [11.425, 6.33, 8.794], [10.902, 7.802, 1.8], [11.011, 11.138, 6.87], [9.241, 0.285, 5.111], [6.544, 4.916, 0.558], [7.027, 2.351, 1.551], [4.931, 0.982, 2.413], [0.007, 11.253, 2.271], [3.258, 9.14, 8.661], [10.332, 7.431, 10.979], [8.258, 3.894, 8.051], [0.302, 2.125, 2.469], [3.125, 0.12, 0.804], [4.76, 5.816, 4.844], [7.2, 9.445, 7.074], [1.486, 6.571, 2.39], [1.321, 10.314, 11.071], [9.943, 0.871, 1.0], [4.081, 9.356, 11.414], [7.778, 3.142, 10.506], [6.639, 11.544, 5.264], [5.421, 1.673, 11.57], [11.551, 9.472, 8.861], [2.309, 0.669, 3.236], [9.034, 10.559, 2.394], [4.571, 4.964, 7.815]], "Si": [[3.062, 6.711, 2.064], [4.652, 3.598, 8.637], [8.899, 3.745, 9.51], [0.699, 0.712, 3.174], [7.082, 3.17, 7.181], [1.141, 5.68, 8.535], [1.745, 3.407, 8.514], [0.366, 10.074, 7.453], [11.706, 6.819, 2.844], [11.427, 1.81, 9.742], [10.307, 11.102, 1.513], [9.629, 4.828, 2.028], [5.185, 5.328, 3.393], [11.047, 8.518, 5.314], [7.785, 0.945, 5.259], [6.013, 1.089, 1.2], [3.635, 7.578, 8.42], [10.683, 11.382, 5.305], [3.248, 10.665, 8.143], [4.728, 9.12, 3.357], [9.729, 7.59, 0.718], [7.225, 3.109, 3.003], [4.312, 7.751, 11.321], [3.548, 0.122, 2.361], [10.042, 6.613, 9.572]], "Ti": [[5.517, 5.847, 6.499], [3.062, 10.8, 11.089], [11.085, 2.27, 0.953], [8.272, 7.947, 7.107], [6.941, 6.512, 1.129], [5.827, 10.201, 6.179], [11.42, 10.36, 10.429], [7.517, 9.921, 1.654], [6.207, 3.351, 11.314]]}}, "structure_relaxed_by_dft": {"cubic_cell_side_angstrom": 11.785, "positions_angstrom": {"O": [[0.348, 2.114, 11.293], [4.338, 7.166, 9.892], [9.452, 5.204, 9.999], [9.026, 6.164, 1.208], [4.487, 10.958, 7.135], [6.352, 6.436, 2.835], [1.515, 4.645, 9.775], [5.0, 4.059, 10.284], [2.221, 6.899, 8.338], [7.212, 6.704, 6.631], [6.523, 4.228, 6.215], [3.923, 10.465, 2.96], [9.668, 8.015, 5.949], [1.258, 4.548, 7.432], [7.673, 1.782, 6.631], [3.4, 11.604, 9.511], [3.855, 7.938, 2.893], [11.159, 0.217, 9.825], [0.41, 8.835, 6.432], [5.904, 3.901, 3.36], [8.319, 8.402, 0.825], [6.78, 11.474, 0.939], [10.407, 10.126, 0.199], [10.15, 2.663, 9.633], [3.241, 2.898, 8.593], [11.675, 7.512, 4.268], [9.031, 7.527, 8.747], [1.783, 10.862, 7.532], [10.729, 9.973, 4.586], [4.681, 7.459, 7.235], [3.227, 7.036, 0.495], [5.133, 9.144, 4.927], [10.927, 5.452, 2.826], [10.159, 3.827, 0.886], [5.877, 2.694, 8.25], [0.065, 0.568, 4.644], [5.838, 7.555, 0.221], [8.517, 4.187, 2.914], [0.775, 2.183, 8.691], [6.26, 9.272, 2.624], [7.618, 1.954, 4.034], [3.902, 5.397, 2.462], [11.472, 6.415, 8.804], [10.96, 7.83, 1.754], [11.064, 11.168, 6.887], [9.273, 0.318, 5.172], [6.591, 4.935, 0.646], [7.063, 2.358, 1.587], [4.928, 1.007, 2.394], [11.761, 11.275, 2.248], [3.314, 9.174, 8.709], [10.336, 7.444, 10.997], [8.318, 3.812, 8.093], [0.23, 2.105, 2.481], [3.167, 0.059, 0.775], [4.792, 5.838, 4.883], [7.218, 9.479, 7.103], [1.514, 6.649, 2.415], [1.341, 10.283, 11.096], [9.96, 0.861, 0.965], [4.116, 9.372, 11.453], [7.801, 3.216, 10.586], [6.676, 11.555, 5.222], [5.454, 1.735, 11.622], [11.594, 9.487, 8.875], [2.283, 0.64, 3.176], [9.051, 10.597, 2.372], [4.591, 5.003, 7.873]], "Si": [[3.094, 6.755, 2.08], [4.667, 3.66, 8.736], [8.945, 3.729, 9.565], [0.67, 0.687, 3.156], [7.086, 3.154, 7.249], [1.144, 5.751, 8.581], [1.741, 3.472, 8.605], [0.363, 10.089, 7.465], [11.758, 6.858, 2.819], [11.489, 1.801, 9.825], [10.325, 11.136, 1.479], [9.67, 4.851, 2.012], [5.227, 5.369, 3.42], [11.046, 8.553, 5.314], [7.795, 0.941, 5.275], [6.033, 1.116, 1.2], [3.678, 7.606, 8.468], [10.705, 11.423, 5.326], [3.274, 10.689, 8.162], [4.78, 9.17, 3.361], [9.759, 7.623, 0.699], [7.273, 3.135, 3.026], [4.36, 7.766, 11.375], [3.562, 0.111, 2.342], [10.074, 6.637, 9.581]], "Ti": [[5.545, 5.865, 6.536], [3.08, 10.796, 11.102], [11.085, 2.279, 0.957], [8.279, 7.972, 7.13], [6.983, 6.558, 1.171], [5.866, 10.233, 6.179], [11.485, 10.36, 10.453], [7.535, 9.974, 1.615], [6.23, 3.417, 11.399]]}}, "run_times": ["melt and quench on the learned potential PET-MAD-S 1.6 (with VASP's single points, to correct its pressure), 6 runs (99 to 102 atoms): 5,282 to 10,999 s each on 4 vCPUs (AMD EPYC).", "r²SCAN+rVV10 relaxation in VASP, 6 runs (99 to 102 atoms): 369 to 978 s each on 16 vCPUs (AMD EPYC, Intel Xeon).", "r²SCAN response to a field in VASP, 4 runs (99 to 102 atoms): 988 to 2,212 s each on 16 vCPUs (AMD EPYC, Intel Xeon).", "r²SCAN response to a field in VASP (again, by damped steps, as the Born charges had missed their sum rule), 4 runs (99 to 102 atoms): 2,126 to 3,408 s each on 16 vCPUs (AMD EPYC, Intel Xeon).", "r²SCAN+rVV10 force constants in VASP, 4 runs (99 to 102 atoms): 567 to 910 s each on 16 vCPUs (AMD EPYC, Intel Xeon).", "r²SCAN+rVV10 elastic constants in VASP, 6 runs (99 to 102 atoms): 1,046 to 1,763 s each on 16 vCPUs (AMD EPYC).", "HSE06 levels in VASP, 4 runs (99 to 102 atoms): 152 to 212 s each on 16 vCPUs (AMD EPYC, Intel Xeon).", "r²SCAN optical spectrum in VASP, 4 runs (99 to 102 atoms): 659 to 1,747 s each on 16 vCPUs (AMD EPYC)."]}